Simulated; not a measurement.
{"formula": "SrPdZnGa", "space_group": "R3m", "property": "relaxed structure and formation energy", "method": {"name": "r²SCAN", "program": "dft", "known_error": "On alloys and other crystals with few anions or none in our tests, it missed measured formation enthalpies by 0.05 eV per atom and volumes by 1.5% on average. Its competing phases and elements may have used any of our builds. Put on one zero, their energies agreed within 0.13 meV per atom in nine of ten, but about one magnetic run in fifty ended in another state."}, "notes": ["A learned potential took the relaxation's first steps, and DFT finished it. No distortion of lower symmetry was looked for, except any that an order of spins or orbitals brings, so the crystal may be unstable against one.", "The hull is built from a list of measured and predicted phases of these elements, in the same method. Most of those were relaxed by a learned potential and then loosely by DFT, which in a few left the potential's cell as it was.", "In our tests the cohesive energies of 22 transition metals missed by 0.4 eV per atom on average, and a compound carries its elements' errors in proportion.", "The states at the Fermi level are averaged over about 0.1 eV.", "Our list of phases has no other structure of this formula, so none was compared."], "structure": {"cell": {"a": 4.385, "c": 16.42}, "sites": [["Sr", "3a", 0, 0, 0], ["Pd", "3a", 0, 0, 0.1906], ["Zn", "3a", 0, 0, 0.5205], ["Ga", "3a", 0, 0, 0.8046]], "relaxed_in": "r²SCAN", "before_relaxation": {"source": "a calculated one from the Alexandria database", "space_group": "R3m", "cell": {"a": 4.443, "c": 16.39}, "sites": [["Sr", "3a", 0, 0, 0], ["Pd", "3a", 0, 0, 0.1911], ["Zn", "3a", 0, 0, 0.5242], ["Ga", "3a", 0, 0, 0.8037]]}}, "values": {"formation_energy_eV_per_atom": -0.56, "energy_above_hull_meV_per_atom": 51, "cohesive_energy_eV_per_atom": 3.11, "band_gap_eV": 0.0, "states_at_fermi_level_per_eV_per_atom": 0.46, "unenhanced_sommerfeld_coefficient_mJ_per_K2_per_mol_of_atoms": 1.07, "density_g_per_cm3": 6.0, "volume_Å3_per_atom": 22.79, "magnetic_order": "none", "dimensions_of_bonding": 3, "is_polar": true, "nearest_neighbours_Å": {"Pd–Zn": 2.53, "Zn–Ga": 2.66, "Sr–Pd": 3.13}, "neighbours": {"Sr": "4 Pd (1 at 3.13 and 3 at 3.45 Å), 4 Ga (1 at 3.21 and 3 at 3.40 Å) and 3 Zn at 3.49 Å", "Pd": "3 Zn at 2.53 Å, 3 Ga at 2.67 Å and 4 Sr (1 at 3.13 and 3 at 3.45 Å)", "Zn": "3 Pd at 2.53 Å, 3 Ga at 2.66 Å and 3 Sr at 3.49 Å", "Ga": "3 Zn at 2.66 Å, 3 Pd at 2.67 Å and 4 Sr (1 at 3.21 and 3 at 3.40 Å)"}, "lowest_mixture_of_other_formulas": [{"formula": "SrPd2Zn3", "space_group": "P6/mmm", "share_of_atoms": 0.5, "formation_energy_eV_per_atom": -0.561, "structure_is_by_analogy": true}, {"formula": "SrGa2", "space_group": "P6/mmm", "share_of_atoms": 0.25, "formation_energy_eV_per_atom": -0.602, "structure_is_from": "the Materials Project"}, {"formula": "SrPdGa", "space_group": "P2_1/c", "share_of_atoms": 0.25, "formation_energy_eV_per_atom": -0.72, "structure_is_by_analogy": true}], "energy_above_that_mixture_meV_per_atom": 51}, "notes_on_the_results": {"notes": ["The formation energy is relative to fcc Sr (ferromagnetic in r²SCAN, unlike the real metal; the moments lower that metal by about 8 meV per Sr atom), fcc Pd (ferromagnetic in r²SCAN, unlike the real metal; the moments lower that metal by about 10 meV per Pd atom), hcp Zn and α-Ga.", "No lower state came from starting with parallel spins."]}, "run_times": {"relaxation_and_ground_state": ["The learned potential PET-MAD, first guess at the structure, which DFT may not use (4 atoms): 10 s on 4 vCPUs (Intel Xeon).", "r²SCAN single point, 4 runs (4 atoms): from 6 s (320 k-points, light settings) to 9 s (320 k-points, spin-polarised, light settings) on 4 vCPUs (AMD EPYC), summing to 32 s.", "r²SCAN relaxation (4 atoms, 500 k-points, 6 steps): 15 s on 4 vCPUs (AMD EPYC).", "r²SCAN relaxation (4 atoms, 2,560 k-points, 5 steps): 17 s on 16 vCPUs (AMD EPYC).", "r²SCAN single point with band energies (4 atoms, 675 k-points, bands at 264 k-points): 24 s on 4 vCPUs (AMD EPYC).", "Together these used 9.9 vCPU-minutes."]}}